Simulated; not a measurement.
{"formula": "AgCdBr4", "space_group": "P2/m", "property": "refractive index and optical absorption", "method": {"name": "r²SCAN+rVV10 by independent particles, moved to HSE06's gap, without excitons, local fields, phonons or spin–orbit coupling", "program": "dft", "known_error": "We have no test on magnets, and in our tests on 54 other crystals with direct gaps over 1.2 eV, it missed the refractive index measured below the gap by 3% on average."}, "notes": ["The onsets share the error of HSE06's gap. We have no test on such magnets, and in our tests on 44 magnetic insulators of 3d metals HSE06 missed the measured gap by 0.7 eV on average.", "The remaining notes are on the crystal's structure and ground state.", "r²SCAN+rVV10 can choose the wrong magnetic order, or give one to a crystal that really has none."], "caution": "Some of these results are doubtful; see the notes after them.", "structure": {"cell": {"a": 6.164, "b": 3.87, "c": 7.083, "beta": 96.18}, "sites": [["Ag", "1a", 0, 0, 0], ["Cd", "1f", 0, 0.5, 0.5], ["Br", "2m", 0.2653, 0, 0.6646], ["Br", "2n", 0.2429, 0.5, 0.1658]], "relaxed_in": "r²SCAN+rVV10", "starting_structure": "a calculated one from the Alexandria database"}, "values": {"refractive_index_at_long_wavelengths": 2.71, "electronic_permittivity": 7.37, "refractive_index_at_589_nm": 1.83, "refractive_index_at_589_nm_by_polarisation": {"along b": 2.16, "at 22° from a": 1.62, "at 16° from c": 1.95}, "birefringence_at_long_wavelengths": 1.027, "birefringence_at_589_nm": 0.538, "abbe_number": null, "onset_of_direct_absorption_at_1_per_μm_eV": 1.08, "onset_above_band_gap_eV": 0.15, "onset_of_direct_absorption_at_10_per_μm_eV": 1.13, "direct_absorption_at_589_nm_per_μm": 24, "efficiency_of_an_ideal_solar_cell_0.5_μm_thick_by_direct_absorption_percent": 26.4}, "ground_state": {"method": "r²SCAN+rVV10", "program": "dft", "energy_above_hull_meV_per_atom": 31, "magnetic_order": "antiferromagnetic", "kind_of_order_is_decided_in_this_method": false}, "notes_on_the_results": {"notes": ["Every transition is moved up by 0.66 eV, which makes the least direct gap 1.07 eV, as in HSE06. The band gap in HSE06 is 0.93 eV, and without phonons nothing is absorbed between the two.", "The transition across r²SCAN+rVV10's least direct gap is forbidden or nearly so: its Kane energy 2|p|²/m is under 0.01 eV. No transition at that point up to 3.0 eV higher has a mean Kane energy of 1 eV. But absorption is strong just above that gap, so the transition across the least direct gap doesn't describe the edge.", "The polarisations' onsets lie close together: their spread, from where one reaches 1 per μm to where all do, is 0.04 eV.", "Up to 8 eV, the mean ε₂, smoothed by 0.1 eV, has peaks of 7.6 at 1.2 eV, 9.0 at 1.6 eV, 2.3 at 3.0 eV and 0.63 at 3.9 eV.", "Light of 589 nm lies above the direct gap, so the index there is the real part of a complex one, which we haven't tested and which can change fast with the wavelength. The mean index doesn't rise from 656 nm to 486, where it is 1.90 and 1.63, so it has no Abbe number.", "Sunlight (AM1.5G) offers 51.7 mA/cm² above the band gap of 0.93 eV, of which a film 500 nm thick on a mirror, with no reflection at its front, absorbs 44.7 by direct transitions. With only the radiative loss of a perfect absorber with that gap, a film's efficiency would be 26.4%. That is as uncertain as the absorption near the edge.", "The shift exceeds the gap that it corrects, so the strength of the absorption near the edge is uncertain. Where that absorption is strong, the index is uncertain too, even at long wavelengths. In a magnet one shift for all transitions is crude, and those within an ion's own shell, which colour many such crystals, are missing. Local fields would lower the index and the absorption most for light polarised perpendicular to its layers. In our tests on four layered semiconductors, that index less the one within the layers was 0.2 to 0.6 too high, so a large birefringence may be half the real one, and a small one many times too small or of the wrong sign.", "The remaining notes are on the crystal's structure and ground state.", "The magnetic order is undecided, since the lowest states are too close to rank with confidence.", "The gap depends on the order: in r²SCAN+rVV10 and on the same k-points, another state, with a net moment of 1.0 μB per formula unit, has a gap that is 0.10 eV narrower.", "In r²SCAN+rVV10, a gap as narrow as this crystal's is often half the real one, or less."]}, "run_times": {"this_property": ["HSE06 single point with band energies (12 atoms, 24 k-points, bands at 11 k-points, spin-polarised): 68 s on 16 vCPUs (Intel Xeon).", "PBEsol+U single point (12 atoms, 8 k-points, spin-polarised): 19 s on 4 vCPUs (Intel Xeon).", "HSE06 single point (12 atoms, 24 k-points, spin-polarised): 36 s on 16 vCPUs (Intel Xeon).", "r²SCAN+rVV10 single point with independent-particle optics (12 atoms, 120 k-points, 127 bands, k·p interpolation between the k-points, spin-polarised): 89 s on 16 vCPUs (Intel Xeon).", "r²SCAN+rVV10 single point with independent-particle optics (12 atoms, 120 k-points, 1 k-point for the optics, 16 empty bands, spin-polarised): 50 s on 16 vCPUs (Intel Xeon).", "Together these used 66 vCPU-minutes."]}}